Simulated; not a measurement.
{"formula": "BaNd2BeO5", "space_group": "P2_1/c", "property": "Bader charges", "method": {"name": "r²SCAN, with Bader's analysis of the density", "program": "our DFT code", "known_error": "In our tests on ten compounds of lanthanides with 4f in the core, our DFT code's charge on the lanthanide was 0.03 to 0.08 e higher than VASP's, and no other element's differed by more."}, "notes": ["Sites are numbered by element in the order of the structure's list, and are given only where an element's atoms differ by 0.05 e or more.", "A Bader charge is not an oxidation state: in a salt it's usually smaller, and in an alloy it also counts how the atoms share the space.", "Our own script averages the atoms' charges, and gives any maximum of the density on a bond between two like atoms of a non-metal or metalloid to those atoms.", "The remaining notes are on the crystal's structure and ground state.", "Nd is calculated as trivalent, with its 4f electrons held in the core, so their moment and levels are left out. Its PAW file is pslibrary's, regenerated with an added f projector that was set by agreement with VASP.", "The gap in r²SCAN is usually too narrow, but the 4f levels that are left out, above all Pr's and Tb's, can really lie inside a wide gap, and make the real one narrower still."], "values": {"mean_charges_e": {"Ba": 1.51, "Nd": 2.16, "Be": 1.74, "O": -1.52}, "charges_of_unlike_sites_e": {"O1": -1.56, "O2": -1.53, "O3": -1.53, "O4": -1.43, "O5": -1.53}, "mean_basin_volumes_Å3": {"Ba": 21.1, "Nd": 15.8, "Be": 1.4, "O": 13.4}}, "structure": {"cell": {"a": 7.436, "b": 6.694, "c": 9.748, "beta": 90.74}, "sites": [["Ba", "4e", 0.0208, 0.0823, 0.3269], ["Nd", "4e", 0.2559, 0.5937, 0.4773], ["Nd", "4e", 0.478, 0.0834, 0.3243], ["Be", "4e", 0.2605, 0.1921, 0.5968], ["O", "4e", 0.0695, 0.1924, 0.062], ["O", "4e", 0.2784, 0.5196, 0.0101], ["O", "4e", 0.279, 0.1303, 0.7687], ["O", "4e", 0.2839, 0.6665, 0.7178], ["O", "4e", 0.4404, 0.1809, 0.0652]], "relaxed_in": "r²SCAN", "starting_structure": "a measured one from the Crystallography Open Database"}, "ground_state": {"method": "r²SCAN", "program": "our DFT code", "energy_above_hull_meV_per_atom": 0, "magnetic_order_without_4f_moments": "none"}, "run_times": {"this_property": ["Our DFT code, r²SCAN single point with Bader charges (36 atoms, 80 k-points): 32 s on 16 vCPUs (AMD EPYC)."]}}